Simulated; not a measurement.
{"formula": "BaCrO4", "space_group": "Pnma", "property": "the elastic constants, and the bulk, shear and Young's moduli", "method": {"name": "small strains, starting from the crystal as relaxed in PBE+U (U = 2.8 eV on Cr)", "program": "our DFT code", "run_in": "PBE+U", "as_run": ["Our DFT code strained the relaxed crystal, in PBE+U."], "in_general": "The cell is strained slightly along each independent direction, its atoms are relaxed, and the elastic constants are read from the stresses, in the ground state's own method and magnetic order. The moduli are Hill's means for a dense polycrystal at 0 K. They say how a perfect crystal gives at first, and nothing of when it yields or breaks. Our DFT code, VASP or ABINIT gives the forces and stresses, and our own scripts fit the constants to them. Outside our DFT code they also relax the atoms, and they correct VASP's stress for its cutoff."}, "notes": ["Our DFT code strained the relaxed crystal, in PBE+U."], "caution": "Some of these results are doubtful; see the notes after them.", "structure": {"cell": {"a": 9.129, "b": 5.683, "c": 7.419}, "sites": [["Ba", "4c", 0.1828, 0.25, 0.1552], ["Cr", "4c", 0.0572, 0.25, 0.6907], ["O", "4c", 0.1817, 0.25, 0.5303], ["O", "4c", 0.3899, 0.25, 0.8905], ["O", "8d", 0.0799, 0.0123, 0.8184]], "relaxed_in": "PBE+U (U = 2.8 eV on Cr)", "starting_structure": "a calculated one from the Materials Project"}, "values": {"bulk_modulus_in_GPa": null, "shear_modulus_in_GPa": null, "Young's_modulus_in_GPa": null}, "notes_on_the_results": {"notes": ["Stiffness: a strain of about 1% moves atoms by up to 0.20 Å, too far for the stresses to be taken as linear in it, so there are no reliable elastic constants. The crystal is very soft along that motion, or unstable. Atoms of the site O2 move furthest, one of them roughly along b, under the strain ε₁ = +1%, ε₄ = +1.5% (x along a and y in the plane of a and b).", "A linear fit to the stresses all the same gives, in GPa, C₁₁ = 77.1, C₁₂ = 37.1, C₁₃ = 40.0, C₂₂ = 57.0, C₂₃ = 22.4, C₃₃ = 88.5, C₄₄ = −3.8, C₅₅ = 24.1, C₆₆ = 9.0 (atoms relaxed under strains of about 1%, x along a and y in the plane of a and b). By those the crystal would be mechanically unstable. These numbers may be far off, and don't count as results."]}, "run_times": {"this_calculation": ["Our DFT code, PBE+U relaxation in a fixed cell for the elastic constants, 6 runs (24 atoms, 48 k-points): from 26 s (7 steps) to 87 s (16 steps) on 16 vCPUs (AMD EPYC), summing to 4.7 min."]}}